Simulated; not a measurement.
{"formula": "CaMg3Al8", "space_group": "P3m1", "property": "electric field gradients and quadrupole couplings", "method": {"name": "r²SCAN", "program": "dft", "known_error": "In our tests on 74 crystals, 83 quadrupole couplings of various elements lay typically 10% from the measured ones, and within 25% four times in five, though small ones can be far off."}, "notes": ["The gradients are for atoms at rest. Vzz is the tensor's principal value of largest size. A coupling is the size of eQVzz/h, for the isotope's tabulated quadrupole moment Q (Stone, IAEA, INDC(NDS)-0833, 2021). A site's number counts its element's sites in the structure's order."], "caution": "Some of these results are doubtful; see the notes after them.", "values": {"sites": {"Ca": {"Vzz_1e21_V_per_m2": null}, "Mg1": {"Vzz_1e21_V_per_m2": -0.39, "asymmetry": 0.0, "isotope": "25Mg", "quadrupole_coupling_size_MHz": 1.88, "highest_NQR_line_MHz": 0.565}, "Mg2": {"Vzz_1e21_V_per_m2": -0.31, "asymmetry": 0.0, "isotope": "25Mg", "quadrupole_coupling_size_MHz": 1.51, "highest_NQR_line_MHz": 0.453}, "Mg3": {"Vzz_1e21_V_per_m2": -0.1, "asymmetry": 0.0, "isotope": "25Mg", "quadrupole_coupling_size_MHz": 0.486, "highest_NQR_line_MHz": 0.146}, "Al1": {"Vzz_1e21_V_per_m2": -0.82, "asymmetry": 0.0, "Vzz_axis": "along c", "isotope": "27Al", "quadrupole_coupling_size_MHz": 2.92, "highest_NQR_line_MHz": 0.875}, "Al2": {"Vzz_1e21_V_per_m2": 0.35, "asymmetry": 0.0, "Vzz_axis": "along c", "isotope": "27Al", "quadrupole_coupling_size_MHz": 1.24, "highest_NQR_line_MHz": 0.373}, "Al3": {"Vzz_1e21_V_per_m2": 0.78, "asymmetry": 0.31, "Vzz_axis": "along c", "isotope": "27Al", "quadrupole_coupling_size_MHz": 2.76, "highest_NQR_line_MHz": 0.813}, "Al4": {"Vzz_1e21_V_per_m2": -0.79, "asymmetry": 0.78, "Vzz_axis": "at 43° to its shortest bond (to Al)", "isotope": "27Al", "quadrupole_coupling_size_MHz": 2.81, "highest_NQR_line_MHz": 0.771}}}, "structure": {"cell": {"a": 5.473, "c": 8.827}, "sites": [["Ca", "1a", 0, 0, 0], ["Mg", "1a", 0, 0, 0.3771], ["Mg", "1b", "1/3", "2/3", 0.5009], ["Mg", "1b", "1/3", "2/3", 0.863], ["Al", "1c", "2/3", "1/3", 0.4404], ["Al", "1c", "2/3", "1/3", 0.9368], ["Al", "3d", 0.4963, 0.5037, 0.1923], ["Al", "3d", 0.8374, 0.1626, 0.6826]], "relaxed_in": "r²SCAN", "starting_structure": "a calculated one from the Alexandria database"}, "ground_state": {"method": "r²SCAN", "program": "dft", "energy_above_hull_meV_per_atom": 7, "magnetic_order": "none"}, "notes_on_the_results": {"notes": ["In 10²¹ V/m², Vzz comes out as −0.06 (asymmetry 0.00) at Ca. That isn't given as a value, since it changes much with the k-points.", "At Al3, a coarser mesh of k-points changes the gradient by 6%.", "At Al4, a coarser mesh of k-points changes the gradient by 5%.", "By Löwdin's projections, Al1's p orbital along the axis of Vzz holds 0.72 electrons, and the two across it 0.92 each on average; Al3's p orbital along the axis of Vzz holds 0.84 electrons, and the two across it 0.81 each on average; Al4's p orbital along the axis of Vzz holds 0.75 electrons, and the two across it 0.88 each on average. These counts move charge from anions to cations, so they compare only between sites with like neighbours, and to about 0.03 electron. In our tests an imbalance of under 0.2 electron followed the gradient poorly.", "At Mg1, Mg2 and Mg3, a coarser mesh of k-points may change the gradient by up to a quarter, or by 0.04 × 10²¹ V/m² where it is small."]}, "run_times": {"this_property": ["r²SCAN single point with electric field gradients (12 atoms, 972 k-points): 13 s on 16 vCPUs (AMD EPYC).", "r²SCAN single point with electric field gradients (12 atoms, 450 k-points): 16 s on 4 vCPUs (AMD EPYC).", "r²SCAN single point (12 atoms, 450 k-points): 21 s on 4 vCPUs (AMD EPYC).", "Together these used 5.9 vCPU-minutes."]}}